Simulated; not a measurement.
{"material": "amorphous Hf₆₂Ti₂₀La₁₀Nb₈ oxide", "family": "optical oxide films and glasses", "design": {"base": "Hf", "second": "La", "second_percent": 10, "third": "Ti", "third_percent": 20, "fourth": "Nb", "fourth_percent": 8}, "nominal_atomic_percent": {"Hf": 20.74, "La": 3.34, "Nb": 2.68, "O": 66.56, "Ti": 6.69}, "method": "One cell of this glass, which learned potentials quenched from the melt and DFT then relaxed. One cell's values scatter about the glass's. Springs kept the hot anions from pairing. So fast a quench leaves more disorder than a real glass has, and the composition may really crystallise or unmix. VASP then calculated the cells in r²SCAN+rVV10 at one k-point, without spin. A cell counts as relaxed if no force is over 0.15 eV/Å. A learned potential proposes how the ions follow a strain or a field, and directions in which it slides are pinned. That can leave one cell's modulus a fifth too high. The moduli are Voigt's averages, an upper bound. Neighbours are counted within 1.32 times the cation's usual distance to its three nearest anions, and their means are over the cations. The mean bond length averages each kind of bond's median. The formation energy is from the elements' crystals and molecules, whose runs had their own cutoff and k-meshes, with no correction. The electrons' responses are plain r²SCAN's. The spectrum is of independent electrons on a finer mesh, with the empty bands raised by HSE06's shift. Tauc's line is fitted where α is 30,000 to 200,000 per cm, and no gap is given where it ends well below the cells' lowest transitions. The index is at 633 nm, from ε∞ in a finite field, with that spectrum's dispersion.", "check_against_measurements": {"summary": "Against measurements on dense films and bulk glasses of oxides and oxynitrides, this method's mean error, and its root-mean-square error in a change, were: density 1% low and 5% (45 cases); Young's modulus 18% low and 21% (29 cases); index 1% high and 3% (34 cases); dielectric constant κ 3% low and 37% (76 cases); Tauc gap 13% low and 23% (31 cases, and 1 with no value). Over amorphous materials of all sorts, they were 1% high and 2% for 50 bond lengths, and 1% high and 13% for 53 coordination numbers. No formation energy or thermal conductivity was compared.", "properties": {"density": {"bar": "met", "least_change_taken_as_resolved": "12%"}, "Young's modulus": {"bar": "missed, with an error in a change of 21% (23% among films), against a bar of 11% and 64% for predicting no change", "least_change_taken_as_resolved": "26%"}, "refractive index": {"bar": "missed, with an error in a change of 4.1% among films, against a bar of 3.5% and 19% for predicting no change", "least_change_taken_as_resolved": "7%"}, "dielectric constant κ": {"bar": "missed, with an error in a change of 37% (45% among films), against a bar of 15% and 90% for predicting no change", "least_change_taken_as_resolved": "57%"}, "Tauc gap": {"bar": "missed, with an error in a change of 23%, against a bar of 9% and 39% for predicting no change", "least_change_taken_as_resolved": "26%"}, "mean bond length": {"bar": "missed, with an error in a change of 2.7% among films, against a bar of 2% and 22% for predicting no change", "least_change_taken_as_resolved": "4%"}, "mean coordination number": {"bar": "missed, with an error in a change of 13% (15% among films), against a bar of 10% and 69% for predicting no change", "least_change_taken_as_resolved": "17%"}}}, "atoms_in_the_cell": {"Hf": 21, "La": 4, "Nb": 2, "O": 67, "Ti": 7}, "density_g_per_cm3": 7.77, "youngs_modulus_gpa": 141.626, "mean_coordination": 6.471, "mean_bond_length_angstrom": 2.141, "formation_energy_ev_per_atom": -3.613, "static_dielectric_constant": 20.864, "refractive_index": 2.154, "tauc_gap_ev": 4.534, "bulk_modulus_gpa": 125.96, "shear_modulus_gpa": 53.949, "electronic_dielectric_constant": 4.474, "hse06_gap_between_levels_at_gamma_ev": 4.625, "failures": [], "structure_from_the_learned_potential": {"cubic_cell_side_angstrom": 10.797, "positions_angstrom": {"Hf": [[6.132, 3.095, 0.598], [5.092, 3.103, 6.731], [4.071, 6.385, 4.506], [7.69, 5.253, 4.959], [6.726, 6.016, 2.057], [0.837, 6.423, 4.842], [1.404, 8.295, 2.224], [0.898, 10.631, 4.792], [0.225, 3.397, 5.388], [3.398, 5.656, 1.487], [5.176, 10.145, 8.424], [10.704, 1.152, 7.766], [9.937, 5.309, 2.084], [5.154, 3.316, 3.672], [1.85, 8.709, 6.977], [3.371, 7.425, 9.475], [9.111, 7.133, 7.407], [7.688, 0.444, 2.068], [0.289, 7.253, 9.791], [9.216, 8.357, 4.286], [6.439, 8.297, 6.25]], "La": [[4.586, 10.635, 4.322], [0.599, 3.738, 10.014], [1.213, 10.648, 10.672], [6.493, 6.118, 9.224]], "Nb": [[5.012, 8.733, 1.321], [8.617, 3.424, 7.715]], "O": [[0.956, 2.218, 3.576], [10.747, 5.705, 0.226], [6.722, 3.62, 7.999], [4.305, 6.222, 8.103], [7.061, 0.184, 4.203], [3.316, 9.18, 2.106], [2.352, 6.763, 3.315], [4.479, 6.16, 10.663], [2.248, 4.159, 0.953], [8.437, 8.676, 6.24], [8.81, 1.475, 6.768], [7.535, 7.245, 4.057], [5.833, 5.368, 3.983], [9.694, 0.612, 1.133], [9.998, 3.443, 1.266], [10.699, 8.561, 0.636], [6.368, 2.209, 2.48], [7.816, 9.935, 0.229], [0.209, 4.74, 3.749], [5.673, 10.135, 6.436], [4.942, 8.055, 4.941], [1.493, 1.657, 9.058], [1.298, 1.853, 1.084], [1.872, 5.915, 8.937], [6.566, 3.419, 5.278], [9.089, 7.619, 9.446], [2.574, 6.944, 5.976], [1.652, 8.679, 9.252], [3.659, 8.798, 7.852], [4.542, 2.781, 10.293], [5.181, 4.453, 1.797], [10.727, 3.26, 7.528], [9.62, 10.414, 4.766], [1.421, 4.811, 6.038], [10.602, 7.188, 3.042], [5.85, 10.186, 2.065], [6.995, 0.243, 8.79], [10.038, 10.716, 9.273], [8.635, 6.708, 1.452], [4.687, 1.373, 7.794], [8.995, 5.184, 8.275], [6.306, 8.316, 8.235], [2.232, 7.228, 0.597], [4.637, 8.89, 10.3], [3.295, 3.552, 7.91], [3.568, 0.213, 9.728], [8.184, 4.806, 3.014], [0.581, 10.215, 6.997], [0.962, 10.151, 2.807], [4.814, 7.024, 2.432], [8.635, 9.267, 2.498], [9.157, 2.362, 9.208], [7.111, 4.805, 0.275], [7.177, 6.304, 6.697], [7.458, 1.622, 0.359], [9.616, 6.44, 5.439], [8.988, 1.763, 3.393], [6.639, 7.686, 0.803], [0.247, 7.375, 7.576], [2.662, 9.962, 5.418], [9.051, 3.854, 5.741], [4.239, 4.847, 5.925], [3.754, 1.867, 2.628], [4.425, 2.071, 5.143], [0.783, 1.551, 5.892], [0.544, 8.484, 5.036], [3.272, 4.369, 3.368]], "Ti": [[8.337, 0.54, 9.85], [2.916, 5.261, 7.342], [2.357, 2.87, 2.424], [3.502, 1.881, 9.112], [8.71, 8.446, 0.817], [8.436, 0.974, 4.973], [10.449, 1.906, 2.086]]}}, "structure_relaxed_by_dft": {"cubic_cell_side_angstrom": 10.802, "positions_angstrom": {"Hf": [[6.166, 3.102, 0.63], [5.08, 3.134, 6.758], [4.081, 6.392, 4.501], [7.685, 5.25, 4.964], [6.746, 6.043, 2.087], [0.85, 6.427, 4.84], [1.398, 8.273, 2.188], [0.844, 10.585, 4.745], [0.19, 3.414, 5.321], [3.421, 5.66, 1.486], [5.136, 10.183, 8.472], [10.637, 1.15, 7.747], [9.934, 5.292, 2.063], [5.189, 3.334, 3.688], [1.88, 8.728, 6.967], [3.397, 7.428, 9.482], [9.126, 7.106, 7.39], [7.734, 0.467, 2.125], [0.296, 7.258, 9.772], [9.193, 8.297, 4.254], [6.4, 8.3, 6.351]], "La": [[4.644, 10.657, 4.38], [0.58, 3.75, 9.98], [1.192, 10.651, 10.626], [6.541, 6.118, 9.263]], "Nb": [[5.024, 8.758, 1.345], [8.576, 3.388, 7.705]], "O": [[1.085, 2.237, 3.623], [10.748, 5.711, 0.207], [6.706, 3.644, 8.057], [4.313, 6.218, 8.111], [7.153, 0.29, 4.262], [3.304, 9.173, 2.077], [2.353, 6.772, 3.309], [4.522, 6.195, 10.683], [2.266, 4.166, 0.946], [8.392, 8.616, 6.223], [8.608, 1.462, 6.887], [7.537, 7.191, 3.956], [5.838, 5.378, 3.995], [9.759, 0.625, 1.065], [10.082, 3.421, 1.28], [10.706, 8.55, 0.61], [6.431, 2.244, 2.516], [7.824, 9.965, 0.262], [0.207, 4.752, 3.731], [5.673, 10.156, 6.482], [4.973, 8.053, 4.961], [1.45, 1.654, 9.037], [1.39, 1.808, 1.111], [1.87, 5.94, 8.918], [6.548, 3.473, 5.334], [9.08, 7.589, 9.431], [2.585, 6.953, 5.972], [1.677, 8.681, 9.244], [3.684, 8.797, 7.84], [4.571, 2.763, 10.316], [5.208, 4.471, 1.802], [10.746, 3.202, 7.45], [9.583, 10.264, 4.768], [1.417, 4.809, 6.036], [10.615, 7.18, 3.041], [5.886, 10.188, 2.138], [6.912, 0.283, 8.894], [9.966, 10.702, 9.212], [8.655, 6.718, 1.449], [4.657, 1.395, 7.815], [9.035, 5.161, 8.229], [6.283, 8.334, 8.325], [2.228, 7.206, 0.578], [4.63, 8.926, 10.328], [3.274, 3.568, 7.932], [3.529, 0.221, 9.725], [8.199, 4.787, 3.02], [0.752, 10.343, 7.005], [0.916, 10.135, 2.777], [4.82, 7.041, 2.444], [8.651, 9.275, 2.492], [9.201, 2.396, 9.218], [7.161, 4.803, 0.297], [7.168, 6.303, 6.7], [7.512, 1.647, 0.41], [9.612, 6.413, 5.425], [9.104, 1.694, 3.366], [6.653, 7.711, 0.818], [0.251, 7.433, 7.558], [2.655, 10.0, 5.352], [9.031, 3.81, 5.715], [4.233, 4.858, 5.934], [3.845, 1.905, 2.631], [4.437, 2.099, 5.168], [0.01, 1.44, 5.646], [0.551, 8.48, 5.052], [3.319, 4.41, 3.362]], "Ti": [[8.319, 0.549, 9.884], [2.91, 5.273, 7.331], [2.42, 2.875, 2.421], [3.488, 1.906, 9.137], [8.704, 8.448, 0.805], [8.601, 0.97, 5.041], [10.537, 1.861, 2.069]]}}, "run_times": ["melt and quench on the learned potential PET-MAD-S 1.6 (with VASP's single points, to correct its pressure), 6 runs (99 to 102 atoms): 7,297 to 9,188 s each on 4 vCPUs (AMD EPYC).", "r²SCAN+rVV10 relaxation in VASP, 6 runs (99 to 102 atoms): 855 to 5,421 s each on 16 vCPUs (AMD EPYC, Intel Xeon).", "r²SCAN response to a field in VASP, 4 runs (99 to 102 atoms): 3,549 to 6,876 s each on 16 vCPUs (AMD EPYC).", "r²SCAN+rVV10 force constants in VASP, 4 runs (99 to 102 atoms): 1,127 to 1,415 s each on 16 vCPUs (AMD EPYC).", "r²SCAN+rVV10 elastic constants in VASP, 6 runs (99 to 102 atoms): 1,978 to 4,944 s each on 16 vCPUs (AMD EPYC, Intel Xeon).", "HSE06 levels in VASP, 4 runs (99 to 102 atoms): 301 to 1,466 s each on 16 vCPUs (AMD EPYC).", "r²SCAN optical spectrum in VASP, 4 runs (99 to 102 atoms): 646 to 1,544 s each on 16 vCPUs (AMD EPYC, Intel Xeon).", "r²SCAN response to a field in VASP (again, by damped steps, as the Born charges had missed their sum rule) (99 atoms): 5,058 s on 16 vCPUs (AMD EPYC)."]}